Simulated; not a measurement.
{"material": "amorphous Si₄₀Ge₂₈W₂₄Ti₈ oxide", "family": "optical oxide films and glasses", "design": {"base": "Si", "second": "Ge", "second_percent": 28, "third": "Ti", "third_percent": 8, "fourth": "W", "fourth_percent": 24}, "nominal_atomic_percent": {"Ge": 8.64, "O": 69.14, "Si": 12.35, "Ti": 2.47, "W": 7.41}, "method": "One cell of this glass, which learned potentials quenched from the melt and DFT then relaxed. One cell's values scatter about the glass's. Springs kept the hot anions from pairing. So fast a quench leaves more disorder than a real glass has, and the composition may really crystallise or unmix. VASP then calculated the cells in r²SCAN+rVV10 at one k-point, without spin. A cell counts as relaxed if no force is over 0.15 eV/Å. A learned potential proposes how the ions follow a strain or a field, and directions in which it slides are pinned. That can leave one cell's modulus a fifth too high. The moduli are Voigt's averages, an upper bound. Neighbours are counted within 1.32 times the cation's usual distance to its three nearest anions, and their means are over the cations. The mean bond length averages each kind of bond's median. The formation energy is from the elements' crystals and molecules, whose runs had their own cutoff and k-meshes, with no correction. The electrons' responses are plain r²SCAN's. The spectrum is of independent electrons on a finer mesh, with the empty bands raised by HSE06's shift. Tauc's line is fitted where α is 30,000 to 200,000 per cm, and no gap is given where it ends well below the cells' lowest transitions. The index is at 633 nm, from ε∞ in a finite field, with that spectrum's dispersion.", "check_against_measurements": {"summary": "Against measurements on dense films and bulk glasses of oxides and oxynitrides, this method's mean error, and its root-mean-square error in a change, were: density 1% low and 5% (45 cases); Young's modulus 18% low and 21% (29 cases); index 1% high and 3% (34 cases); dielectric constant κ 3% low and 37% (76 cases); Tauc gap 13% low and 23% (31 cases, and 1 with no value). Over amorphous materials of all sorts, they were 1% high and 2% for 50 bond lengths, and 1% high and 13% for 53 coordination numbers. No formation energy or thermal conductivity was compared.", "properties": {"density": {"bar": "met", "least_change_taken_as_resolved": "12%"}, "Young's modulus": {"bar": "missed, with an error in a change of 21% (23% among films), against a bar of 11% and 64% for predicting no change", "least_change_taken_as_resolved": "26%"}, "refractive index": {"bar": "missed, with an error in a change of 4.1% among films, against a bar of 3.5% and 19% for predicting no change", "least_change_taken_as_resolved": "7%"}, "dielectric constant κ": {"bar": "missed, with an error in a change of 37% (45% among films), against a bar of 15% and 90% for predicting no change", "least_change_taken_as_resolved": "57%"}, "Tauc gap": {"bar": "missed, with an error in a change of 23%, against a bar of 9% and 39% for predicting no change", "least_change_taken_as_resolved": "26%"}, "mean bond length": {"bar": "missed, with an error in a change of 2.7% among films, against a bar of 2% and 22% for predicting no change", "least_change_taken_as_resolved": "4%"}, "mean coordination number": {"bar": "missed, with an error in a change of 13% (15% among films), against a bar of 10% and 69% for predicting no change", "least_change_taken_as_resolved": "17%"}}}, "atoms_in_the_cell": {"Ge": 9, "O": 69, "Si": 12, "Ti": 3, "W": 7}, "density_g_per_cm3": 3.507, "youngs_modulus_gpa": 37.365, "mean_coordination": 4.323, "mean_bond_length_angstrom": 1.741, "formation_energy_ev_per_atom": -2.412, "static_dielectric_constant": 5.37, "refractive_index": 1.622, "tauc_gap_ev": 4.804, "bulk_modulus_gpa": 18.583, "shear_modulus_gpa": 16.038, "electronic_dielectric_constant": 2.557, "hse06_gap_between_levels_at_gamma_ev": 4.24, "failures": [], "structure_from_the_learned_potential": {"cubic_cell_side_angstrom": 12.037, "positions_angstrom": {"Ge": [[2.308, 10.901, 5.674], [9.431, 4.838, 7.422], [11.2, 10.773, 6.4], [8.823, 3.35, 3.277], [11.843, 3.08, 2.213], [7.798, 6.429, 3.551], [10.428, 7.761, 10.646], [11.435, 0.364, 0.92], [7.26, 2.657, 7.694]], "O": [[10.569, 3.409, 3.378], [0.311, 11.156, 0.054], [0.657, 11.48, 5.778], [0.158, 7.09, 8.013], [11.138, 4.638, 7.106], [10.843, 6.089, 10.61], [3.396, 11.482, 6.917], [7.01, 2.9, 11.384], [8.963, 4.925, 9.098], [2.394, 9.177, 5.707], [2.694, 11.18, 10.448], [6.241, 3.408, 8.863], [3.544, 4.521, 3.704], [9.093, 6.354, 6.688], [8.958, 7.997, 9.744], [1.523, 4.648, 8.481], [6.265, 11.526, 7.857], [0.249, 1.346, 2.1], [5.78, 1.433, 3.405], [4.424, 3.026, 10.899], [7.674, 7.622, 0.412], [3.215, 5.334, 10.871], [10.993, 3.6, 9.97], [4.573, 6.938, 9.258], [9.158, 6.721, 2.43], [5.868, 5.183, 10.671], [6.905, 4.873, 1.102], [11.45, 9.2, 7.079], [4.418, 1.371, 8.544], [6.485, 8.714, 9.126], [8.438, 2.868, 1.641], [3.826, 1.805, 5.616], [8.269, 2.01, 4.269], [7.989, 11.909, 6.006], [1.485, 4.96, 5.639], [8.776, 9.215, 2.27], [0.775, 1.13, 10.009], [3.205, 2.057, 2.889], [4.524, 4.815, 6.346], [5.468, 11.837, 5.101], [9.056, 4.508, 11.676], [11.604, 3.671, 0.613], [6.492, 6.922, 7.241], [7.756, 7.545, 4.898], [8.366, 3.631, 6.757], [8.298, 8.783, 7.248], [2.484, 6.743, 6.806], [11.743, 8.641, 9.972], [10.133, 11.776, 1.956], [1.233, 3.826, 2.851], [4.043, 7.017, 4.74], [7.904, 11.427, 3.425], [2.98, 11.575, 4.152], [3.336, 3.989, 1.103], [8.221, 1.428, 8.518], [8.471, 10.537, 9.181], [1.761, 3.127, 11.231], [10.176, 10.583, 4.893], [6.249, 1.829, 6.498], [10.206, 11.8, 7.357], [11.417, 9.556, 2.762], [0.413, 10.606, 8.868], [10.234, 8.181, 0.307], [4.424, 8.571, 7.326], [6.319, 6.881, 2.723], [4.834, 7.081, 12.005], [10.819, 1.342, 11.698], [1.95, 8.8, 8.28], [8.042, 4.748, 3.985]], "Si": [[5.501, 7.776, 8.234], [9.953, 4.771, 10.372], [2.854, 8.323, 7.032], [4.569, 6.184, 10.673], [7.876, 7.387, 6.509], [7.86, 3.763, 0.417], [8.995, 7.884, 1.297], [3.148, 3.835, 11.513], [2.811, 3.649, 2.579], [0.314, 8.811, 8.43], [5.875, 3.561, 10.421], [8.059, 9.017, 8.871]], "Ti": [[6.29, 6.566, 0.944], [8.42, 11.816, 7.873], [12.017, 2.688, 11.109]], "W": [[3.38, 5.541, 5.309], [4.11, 1.021, 4.105], [0.757, 5.531, 7.264], [7.2, 0.52, 4.541], [1.024, 11.459, 10.34], [4.958, 0.485, 7.209], [9.965, 10.354, 3.087]]}}, "structure_relaxed_by_dft": {"cubic_cell_side_angstrom": 11.862, "positions_angstrom": {"Ge": [[2.24, 10.696, 5.527], [9.301, 4.86, 7.258], [10.979, 10.62, 6.334], [8.674, 3.348, 3.28], [11.636, 3.118, 2.181], [7.602, 6.369, 3.471], [10.355, 7.613, 10.501], [11.439, 0.308, 0.954], [7.095, 2.734, 7.543]], "O": [[10.419, 3.484, 3.402], [0.684, 11.081, 0.096], [0.598, 11.284, 5.63], [0.225, 6.953, 7.892], [10.999, 4.541, 6.961], [10.726, 5.928, 10.49], [3.277, 11.307, 6.799], [6.822, 2.797, 11.256], [8.788, 4.966, 8.92], [2.374, 8.966, 5.549], [2.867, 11.127, 10.061], [6.102, 3.484, 8.738], [3.58, 4.384, 3.717], [9.084, 6.391, 6.504], [8.939, 7.889, 9.53], [1.497, 4.461, 8.456], [6.103, 11.439, 7.828], [0.243, 1.387, 2.161], [5.71, 1.44, 3.327], [4.253, 2.965, 10.696], [7.529, 7.374, 0.28], [3.036, 5.28, 10.668], [10.695, 3.453, 9.765], [4.501, 6.776, 9.037], [8.987, 6.564, 2.363], [5.687, 5.126, 10.68], [6.74, 4.735, 1.212], [11.262, 9.055, 7.03], [4.223, 1.492, 8.357], [6.418, 8.569, 9.056], [8.351, 2.779, 1.65], [3.683, 1.794, 5.46], [8.176, 1.987, 4.276], [7.848, 11.714, 5.976], [1.598, 4.747, 5.617], [8.476, 9.046, 2.167], [0.879, 1.236, 9.728], [3.11, 2.023, 2.731], [4.615, 4.55, 6.37], [5.342, 11.661, 5.023], [8.794, 4.467, 11.477], [11.209, 3.567, 0.572], [6.491, 6.821, 7.126], [7.646, 7.559, 4.764], [8.195, 3.691, 6.585], [8.175, 8.792, 7.133], [2.561, 6.575, 6.743], [11.711, 8.468, 9.889], [10.198, 11.374, 1.929], [1.231, 3.922, 2.687], [4.284, 6.809, 4.814], [7.804, 11.238, 3.372], [2.91, 11.362, 4.0], [3.428, 4.073, 1.099], [8.074, 1.542, 8.404], [8.327, 10.458, 9.155], [1.658, 3.047, 11.341], [9.924, 10.388, 4.876], [6.118, 1.848, 6.358], [10.057, 11.7, 7.315], [11.078, 9.002, 2.907], [0.437, 10.477, 8.783], [10.077, 8.071, 0.307], [4.446, 8.497, 7.173], [6.148, 6.846, 2.608], [4.641, 7.094, 11.787], [10.737, 1.151, 11.489], [1.996, 8.697, 8.138], [7.801, 4.701, 3.982]], "Si": [[5.475, 7.66, 8.1], [9.739, 4.685, 10.205], [2.886, 8.182, 6.898], [4.388, 6.143, 10.503], [7.822, 7.388, 6.366], [7.684, 3.665, 0.462], [8.796, 7.716, 1.222], [3.042, 3.81, 11.381], [2.808, 3.65, 2.52], [0.368, 8.674, 8.329], [5.721, 3.51, 10.299], [7.976, 8.936, 8.777]], "Ti": [[6.091, 6.413, 0.854], [8.279, 11.725, 7.838], [11.773, 2.612, 10.915]], "W": [[3.51, 5.361, 5.343], [4.02, 1.0, 3.958], [0.814, 5.364, 7.19], [7.091, 0.505, 4.498], [1.188, 11.406, 10.136], [4.809, 0.529, 7.087], [9.746, 10.04, 3.078]]}}, "run_times": ["melt and quench on the learned potential PET-MAD-S 1.6 (with VASP's single points, to correct its pressure), 6 runs (100 to 104 atoms): 6,180 to 7,899 s each on 4 vCPUs (AMD EPYC).", "r²SCAN+rVV10 relaxation in VASP, 6 runs (100 to 104 atoms): 1,806 to 7,123 s each on 16 vCPUs (AMD EPYC).", "r²SCAN response to a field in VASP, 4 runs (100 to 104 atoms): 3,774 to 4,226 s each on 16 vCPUs (AMD EPYC).", "r²SCAN response to a field in VASP (again, by damped steps, as the Born charges had missed their sum rule), 3 runs (100 to 101 atoms): 2,995 to 5,984 s each on 16 vCPUs (AMD EPYC, Intel Xeon).", "r²SCAN+rVV10 force constants in VASP, 4 runs (100 to 104 atoms): 1,313 to 2,033 s each on 16 vCPUs (AMD EPYC, Intel Xeon).", "r²SCAN+rVV10 elastic constants in VASP, 6 runs (100 to 104 atoms): 2,608 to 3,882 s each on 16 vCPUs (AMD EPYC, Intel Xeon).", "HSE06 levels in VASP, 4 runs (100 to 104 atoms): 264 to 497 s each on 16 vCPUs (AMD EPYC, Intel Xeon).", "r²SCAN optical spectrum in VASP, 4 runs (100 to 104 atoms): 815 to 1,270 s each on 16 vCPUs (AMD EPYC, Intel Xeon)."]}